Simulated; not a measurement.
{"formula": "NbMnSi", "space_group": "P-62m", "property": "Bader charges", "method": {"name": "r²SCAN, with Bader's analysis of the density", "program": "our DFT code", "known_error": "In our tests on over 100 crystals, our DFT code's and VASP's mean charges of an element differed by 0.01 e in the median, and by about 0.3 e at most, in perchlorates, where our DFT code's match a calculation with all the electrons."}, "notes": ["Sites are numbered by element in the order of the structure's list, and are given only where an element's atoms differ by 0.05 e or more.", "A Bader charge is not an oxidation state: in a salt it's usually smaller, and in an alloy it also counts how the atoms share the space.", "Our own script averages the atoms' charges, and gives any maximum of the density on a bond between two like atoms of a non-metal or metalloid to those atoms.", "Electrons between the atoms, as in an electride, count as an atom's unless the density has a maximum there.", "The remaining notes are on the crystal's structure and ground state.", "A real form can lie above another if it is made at high pressure or temperature. DFT can also misrank two forms, as r²SCAN puts rutile above anatase, and hcp Co above bcc.", "r²SCAN can give a metal moments that are too large, or that the real one lacks, and can choose the wrong order."], "caution": "The crystal's structure or ground state is in some doubt; see the notes after the results.", "structure": {"cell": {"a": 6.495, "c": 3.538}, "sites": [["Nb", "3f", 0.4112, 0, 0], ["Mn", "3g", 0.7503, 0, 0.5], ["Si", "1a", 0, 0, 0], ["Si", "2d", "1/3", "2/3", 0.5]], "relaxed_in": "r²SCAN", "starting_structure": "a measured one from the Crystallography Open Database"}, "values": {"mean_charges_e": {"Nb": 0.98, "Mn": 0.17, "Si": -1.15}, "charges_of_unlike_sites_e": {"Si1": -1.0, "Si2": -1.22}, "mean_basin_volumes_Å3": {"Nb": 14.5, "Mn": 12.1, "Si": 16.5}}, "ground_state": {"method": "r²SCAN", "program": "our DFT code", "energy_above_hull_meV_per_atom": 11, "magnetic_order": "antiferromagnetic"}, "notes_on_the_results": {"notes": ["The remaining notes are on the crystal's structure and ground state.", "The crystal lies 11 meV per atom above another structure of this formula, one built by analogy with a form of NbFeSi, in space group Pnma.", "In its magnetic order, a distortion shifts atoms by up to 0.02 Å, which is averaged out in the structure that is given."]}, "run_times": {"this_property": ["Our DFT code, r²SCAN single point with Bader charges (18 atoms, 448 k-points, spin-polarised): 49 s on 16 vCPUs (AMD EPYC)."]}}